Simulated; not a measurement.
{"formula": "Zn2MnN3", "space_group": "Cmc2_1", "property": "effective masses", "method": {"name": "r²SCAN without spin–orbit coupling or phonons, as the bare bands' conductivity masses, averaged over each edge's carriers at 300 K", "program": "The DFT code and BoltzTraP2 26.3.1", "known_error": "We have no test on magnets, whose masses depend strongly on the functional."}, "notes": ["A carrier's mass is the harmonic mean over directions.", "The distance to the next band is the least at one k-point, among the states within 0.1 eV of the edge.", "The masses are averaged over magnetic domains.", "The moments are held in their order, which a real crystal may have lost at 300 K. Another order, even of nearly the same energy, can halve or double a heavy mass.", "The remaining notes are on the crystal's structure and ground state.", "r²SCAN can choose the wrong magnetic order, or give one to a crystal that really has none."], "caution": "Some of these results are doubtful; see the notes after them.", "values": {"electron_mass_mₑ": 2.2, "electron_masses_by_direction_mₑ": {"along c": 1.1, "along a": 3.0, "along b": 8.9}, "electron_density_of_states_mass_mₑ": 2.7, "effective_density_of_conduction_states_at_300_K_per_cm3": 1.1e+20, "distance_to_the_next_conduction_band_of_its_spin_eV": 0.17, "hole_mass_mₑ": 2.2, "hole_masses_by_direction_mₑ": {"along c": 1.4, "along b": 2.2, "along a": 4.8}, "hole_density_of_states_mass_mₑ": 3.6, "effective_density_of_valence_states_at_300_K_per_cm3": 1.7e+20, "distance_to_the_next_valence_band_of_its_spin_eV": 0.4}, "structure": {"cell": {"a": 9.449, "b": 5.494, "c": 5.17}, "sites": [["Zn", "8b", 0.1647, 0.1677, 0], ["Mn", "4a", 0, 0.3343, 0.4875], ["N", "4a", 0, 0.3613, 0.8431], ["N", "8b", 0.1522, 0.1814, 0.3894]], "relaxed_in": "r²SCAN", "starting_structure": "a calculated one from the Alexandria database"}, "ground_state": {"method": "r²SCAN", "program": "dft", "energy_above_hull_meV_per_atom": 40, "magnetic_order": "antiferromagnetic"}, "notes_on_the_results": {"notes": ["The gap of these bands, 0.44 eV, is well under HSE06's, 1.48, but HSE06 can overstate the gaps of such compounds, so either may be the nearer.", "The real crystal may be a metal, without these band edges.", "The magnetic cell is twice as large as the crystal's primitive cell. That folds the bands, so the next band can be the same one, brought from another wavevector.", "The remaining notes are on the crystal's structure and ground state.", "Without a U, the gap in r²SCAN of a compound with moments on an open d shell can be several times too narrow."]}, "run_times": {"this_property": ["r²SCAN single point with band energies, 6 runs (24 atoms, 336 k-points, spin-polarised): from 34 s (bands at 1 k-point) to 2.5 min (bands at 320 k-points) on 16 vCPUs (AMD EPYC), summing to 8.6 min.", "BoltzTraP2, band interpolation and Boltzmann transport (24 atoms, 12 bands, 525 irreducible k-points): 9 s on 4 vCPUs (AMD EPYC).", "Together these used 2.3 vCPU-hours."]}}